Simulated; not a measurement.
{"formula": "TlAg2UCl8", "space_group": "P-1", "property": "effective masses", "method": {"name": "r²SCAN+U without spin–orbit coupling or phonons, as the bare bands' conductivity masses, averaged over each edge's carriers at 300 K", "program": "The DFT code and BoltzTraP2 26.3.1"}, "notes": ["A carrier's mass is the harmonic mean over directions.", "The distance to the next band is the least at one k-point, among the states within 0.1 eV of the edge.", "A density-of-states mass is that of one band with both spins which would hold as many carriers.", "The moments are held in their order, which a real crystal may have lost at 300 K. Another order, even of nearly the same energy, can halve or double a heavy mass.", "Values are capped at 50 mₑ. A heavier mass is only rough, and the interpolation's noise can make it far too light.", "These masses can depend strongly on the U, and with the same U two codes differed by a quarter in one of our tests. Real carriers in such a crystal may hop as small polarons, which are left out.", "In reality an actinide's 5f bands are much changed by spin–orbit coupling and by correlation, which are left out, so the figures for any edge that is made of them are only a rough guide.", "Coordinates of k are in the reciprocal axes of the conventional cell.", "The remaining notes are on the crystal's structure and ground state.", "The ground state's moments on uranium are the spins alone, without the orbital moments that spin–orbit coupling brings. The real moments on uranium, and their order, may be quite different, or they may vanish.", "In our tests on UO₂, CeO₂ and CeF₃, the gap in r²SCAN+U was about 1 to 3 eV too narrow (against the measured gaps in Chen and Kaltsoyannis, J. Phys. Chem. C 126, 11426, 2022; Lukens et al., Chemical Science, 2023; and Itoh et al., Journal of Luminescence, 2009).", "With spin–orbit coupling a gap in r²SCAN+U is usually too narrow, so it needn't be nearer the real one than the gap without.", "r²SCAN+U can choose the wrong magnetic order, or give one to a crystal that really has none."], "caution": "Some of these results are doubtful; see the notes after them.", "values": {"electron_mass_mₑ": 19, "electron_masses_by_direction_mₑ": {"at 18° from the normal to the ab plane": 10, "at 4° from the normal to the bc plane": 20, "at 18° from b": "over 50"}, "electron_density_of_states_mass_mₑ": 7.9, "effective_density_of_conduction_states_at_300_K_per_cm3": 5.6e+20, "conduction_bottom_at": "zone-boundary point k = (0, 0.5, 0)", "distance_to_the_next_conduction_band_of_its_spin_eV": 0.0, "distance_to_the_conduction_bottom_of_the_other_spin_eV": 0.49, "hole_mass_mₑ": 3.5, "hole_masses_by_direction_mₑ": {"at 22° from b": 1.5, "at 17° from a": 6.5, "at 11° from the normal to the ab plane": 22}, "hole_density_of_states_mass_mₑ": 4.5, "effective_density_of_valence_states_at_300_K_per_cm3": 2.4e+20, "valence_top_at": "zone-boundary point k = (0.5, 0, 0)", "distance_to_the_next_valence_band_of_its_spin_eV": 0.52, "distance_to_the_valence_top_of_the_other_spin_eV": 0.02}, "structure": {"cell": {"a": 6.267, "b": 6.942, "c": 9.302, "alpha": 110.74, "beta": 92.59, "gamma": 98.28}, "sites": [["Tl", "1a", 0, 0, 0], ["Ag", "2i", 0.4719, 0.326, 0.8171], ["U", "1b", 0, 0, 0.5], ["Cl", "2i", 0.0972, 0.7474, 0.2439], ["Cl", "2i", 0.1524, 0.8021, 0.649], ["Cl", "2i", 0.3636, 0.2395, 0.5337], ["Cl", "2i", 0.4627, 0.2663, 0.065]], "relaxed_in": "r²SCAN+U (U = 1 eV on uranium)", "starting_structure": "a calculated one from the Alexandria database"}, "ground_state": {"method": "r²SCAN+U", "program": "dft", "energy_above_hull_meV_per_atom": 54, "magnetic_order": "ferromagnetic", "kind_of_order_is_decided_in_this_method": false}, "notes_on_the_results": {"notes": ["Electrons, whose edge lies at the zone-boundary point k = (0, 0.5, 0): 10.5 mₑ at 18° from the normal to the ab plane, 19.8 at 4° from the normal to the bc plane and 66 at 18° from b, with a harmonic mean of 18.7. Their density-of-states mass, that of one band with both spins which would hold as many carriers as all their valleys do, is 7.94 mₑ. At the edge's own wavevector, the next band of its spin lies 0.10 eV higher. Among the states within 0.1 eV of the edge, that vertical distance falls to zero. The other spin's edge lies about 0.49 eV higher.", "HSE06 puts the conduction bottom at zone-boundary point k = (0, 0, 0.5), so the electrons' masses may differ from these.", "HSE06 puts the valence top at zone-boundary point k = (0.5, 0, −0.5), so the holes' masses may differ from these.", "The gap of these bands, 0.59 eV, is well under HSE06's, 1.59, so their edges may be other states than the real ones, or have other shapes.", "The remaining notes are on the crystal's structure and ground state.", "The magnetic order is undecided, since the lowest states are too close to rank with confidence."], "on_the_method": {"known_error": "We have no test on magnets or on bands as narrow as its electrons' and holes', whose masses depend strongly on the functional and the U, and whose real carriers often hop as small polarons."}}, "run_times": {"this_property": ["r²SCAN+U single point with band energies, 6 runs (12 atoms, 144 k-points, spin-polarised): from 1.8 min (bands at 1 k-point) to 3.0 min (bands at 260 k-points) on 16 vCPUs (Intel Xeon), summing to 15 min.", "BoltzTraP2, band interpolation and Boltzmann transport (12 atoms, 9 bands, 597 irreducible k-points): 6 s on 4 vCPUs (AMD EPYC).", "Together these used 3.9 vCPU-hours."]}}